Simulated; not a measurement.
{"formula": "AgMg2GaTe4", "space_group": "I-42m", "property": "core-level shift in X-ray photoemission", "of": {"line": "Mg 2p", "reference": "magnesium, in space group 194"}, "method": {"name": "r²SCAN without spin–orbit coupling, with a core electron taken out of one atom in a supercell of 64 atoms, and the valence electrons relaxed (ΔSCF). Our own script subtracts the reference crystal's result", "program": "VASP 6.6.1, with our DFT code and pydefect 0.10.1 for a charged supercell's images", "known_error": "In our tests on 31 lines of mostly covalent crystals with a gap and no oxygen or halogen, it missed the measured shifts by 0.3 eV on average, usually too high, and by about 0.9 in diamond, AlN and ZnS, while in ionic oxides most shifts were about 1 eV too high."}, "notes": ["The hole leaves the supercell charged. The screening part includes a correction of +0.24 eV for its periodic images, with the electrons' permittivity of 6.6 to 6.8 that our DFT code gives in r²SCAN.", "Counted from the valence band's top, as the known error's measurements of such crystals are too, a shift tells as much of that top as of the atom's charge. Counted from the Fermi level, as most spectra are, the line would lie higher by up to that top's real distance from the conduction band. The top is r²SCAN's, whose error differs between kinds of state, so a small shift between two crystals with unlike tops may be the functional's.", "If the valence band's top is mainly of the p states of Te, spin–orbit coupling would raise it, and the shift with it, by tenths of an eV.", "A positive shift is a higher binding energy than the reference's. The initial-state part is from the level's depth in the ground state, and the screening part is positive where the hole is screened less well than in the reference. Satellites, vibrations and surfaces are left out.", "The level's depth is from the crystal's own cell, and the screening part from two runs of the supercell with the same settings, with the hole and without. There the hole's atom is a species of its own, and the others may have softer PAW files.", "The reference was calculated at its measured structure.", "The remaining notes are on the crystal's structure and ground state.", "r²SCAN+rVV10 puts Cu's and Ag's filled d levels too high, so such a compound's gap is typically 0.6 to 1.1 eV too narrow, and can close.", "With spin–orbit coupling a gap in r²SCAN+rVV10 is usually too narrow, so it needn't be nearer the real one than the gap without."], "values": {"binding_energy_from_the_valence_band_top_eV": 49.88, "binding_energy_shift_eV": 0.38, "initial_state_part_eV": -0.53, "screening_part_eV": 0.91, "counted_from": "the valence band's top", "reference_counted_from": "the Fermi level"}, "structure": {"cell": {"a": 6.403, "c": 12.398}, "sites": [["Ag", "2a", 0, 0, 0], ["Mg", "4d", 0, 0.5, 0.25], ["Ga", "2b", 0, 0, 0.5], ["Te", "8i", 0.2383, 0.2383, 0.3792]], "relaxed_in": "r²SCAN+rVV10", "starting_structure": "a calculated one from the Alexandria database"}, "ground_state": {"method": "r²SCAN+rVV10", "program": "our DFT code", "energy_above_hull_meV_per_atom": 15, "magnetic_order": "none"}, "run_times": {"this_property": ["Our DFT code, r²SCAN DFPT permittivity and Born charges with their ground state (8 atoms, 75 k-points, 7×7×7 k-mesh for the density and further k-points of its own for the field's response): 52 s on 16 vCPUs (Intel Xeon).", "pydefect, image-charge correction: 2 s on 4 vCPUs (Intel Xeon).", "Its runs, timed or not, include those on its reference."]}}